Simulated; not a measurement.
{"formula": "Y2V4Al3C3", "space_group": "C2/c", "property": "relaxed structure and formation energy", "method": {"name": "r²SCAN", "program": "dft", "known_error": "On alloys and other crystals with few anions or none in our tests, it missed measured formation enthalpies by 0.05 eV per atom and volumes by 1.5% on average. Its competing phases and elements may have used any of our builds. Put on one zero, their energies agreed within 0.13 meV per atom in nine of ten, but about one magnetic run in fifty ended in another state."}, "notes": ["A learned potential took the relaxation's first steps, and DFT finished it. No distortion of lower symmetry was looked for, except any that an order of spins or orbitals brings, so the crystal may be unstable against one.", "The hull is built from a list of measured and predicted phases of these elements, in the same method. Most of those were relaxed by a learned potential and then loosely by DFT, which in a few left the potential's cell as it was.", "In our tests the cohesive energies of 22 transition metals missed by 0.4 eV per atom on average, and a compound carries its elements' errors in proportion.", "The states at the Fermi level are averaged over about 0.1 eV.", "A label such as V1 counts that element's sites, in the structure's order.", "The formation energy is relative to hcp Y (ferromagnetic in r²SCAN, unlike the real metal; the moments lower that metal by about 40 meV per Y atom), bcc V, fcc Al and graphite.", "Our list of phases has no other structure of this formula, so none was compared."], "values": {"formation_energy_eV_per_atom": -0.605, "energy_above_hull_meV_per_atom": 1, "cohesive_energy_eV_per_atom": 5.65, "band_gap_eV": 0.0, "states_at_fermi_level_per_eV_per_atom": 0.65, "unenhanced_sommerfeld_coefficient_mJ_per_K2_per_mol_of_atoms": 1.54, "density_g_per_cm3": 4.84, "volume_Å3_per_atom": 14.25, "magnetic_order": "none", "list_of_orders": [{"order": "parallel spins", "energy_meV_per_magnetic_atom": -0.8}, {"order": "no moments", "energy_meV_per_magnetic_atom": 0}], "dimensions_of_bonding": 3, "is_polar": false, "nearest_neighbours_Å": {"V–C": 2.01, "Y–C": 2.44, "Al–Al": 2.7}, "neighbours": {"Y": "3 C (1 at 2.44, 1 at 2.46 and 1 at 2.47 Å), 8 V at 3.08 to 3.26 Å, 6 Al at 3.19 to 3.31 Å and 2 Y at 3.56 and 3.60 Å", "V1 and V2": "3 C at 2.01 to 2.03 Å, 5 V at 2.69 to 3.20 Å, 3 Al at 2.84 to 2.90 Å and 4 Y at 3.08 to 3.26 Å", "Al1 and Al2": "4 Al at 2.70 to 2.72 Å, 4 V at 2.84 to 2.90 Å and 4 Y at 3.19 to 3.31 Å", "C1 and C2": "4 V at 2.01 to 2.03 Å and 2 Y at 2.44 to 2.47 Å [CV₄Y₂ octahedron, angles 83 to 104°]"}, "lowest_mixture_of_other_formulas": [{"formula": "V12Al3C8", "space_group": "P6_3/mcm", "share_of_atoms": 0.59, "formation_energy_eV_per_atom": -0.636, "structure_is_from": "the Materials Project"}, {"formula": "YAl2", "space_group": "Fd-3m", "share_of_atoms": 0.211, "formation_energy_eV_per_atom": -0.581, "structure_is_from": "the Materials Project"}, {"formula": "Y3AlC", "space_group": "Pm-3m", "share_of_atoms": 0.16, "formation_energy_eV_per_atom": -0.534, "structure_is_from": "the Materials Project"}, {"formula": "V2C", "space_group": "Pnma", "share_of_atoms": 0.038, "formation_energy_eV_per_atom": -0.572, "structure_is_by_analogy": true}], "energy_above_that_mixture_meV_per_atom": 1}, "structure": {"cell": {"a": 9.387, "b": 5.411, "c": 13.826, "beta": 103.12}, "sites": [["Y", "8f", 0.0393, 0.0789, 0.8822], ["V", "8f", 0.108, 0.4027, 0.0716], ["V", "8f", 0.2329, 0.4244, 0.4285], ["Al", "4e", 0, 0.4223, 0.25], ["Al", "8f", 0.2486, 0.1642, 0.2513], ["C", "4c", 0.25, 0.25, 0], ["C", "8f", 0.0897, 0.2694, 0.5]], "relaxed_in": "r²SCAN", "before_relaxation": {"source": "a calculated one from the Open Quantum Materials Database", "space_group": "C2/c", "cell": {"a": 9.411, "b": 5.427, "c": 13.829, "beta": 103.16}, "sites": [["Y", "8f", 0.0396, 0.0794, 0.8825], ["V", "8f", 0.108, 0.4034, 0.0717], ["V", "8f", 0.2324, 0.4238, 0.4284], ["Al", "4e", 0, 0.4216, 0.25], ["Al", "8f", 0.2486, 0.163, 0.2514], ["C", "4c", 0.25, 0.25, 0], ["C", "8f", 0.0891, 0.2677, 0.5]]}}, "notes_on_the_results": {"notes": ["Through its 3 C, Y shares edges with 1 Y and 2 V, and corners with 1 Y (Y–C–Y 180°) and 8 V. Through its 3 C, each V shares edges with 1 Y and 2 V, and corners with 4 Y and 5 V (V–C–V 96 to 180°). That count leaves out Al.", "The V₂C in the mixture lies 9 meV per atom below a measured form, which is in space group Pbcn (COD 1533881).", "This is the lowest state found from ten collinear starts. The list's distances and energies, per V, are from rougher runs with fewer k-points, on the structure relaxed from parallel spins. With the two compared states relaxed and with the full k-points, the lowest of them loses its moments."]}, "run_times": {"relaxation_and_ground_state": ["The learned potential PET-OMat, first guess at the structure, which DFT may not use (24 atoms): 9 s on 4 vCPUs (Intel Xeon).", "r²SCAN single point, 17 runs: from 8 s (24 atoms, 120 k-points, light settings) to 2.3 min (24 atoms, 288 k-points, spin-polarised) on 16 vCPUs (AMD EPYC), summing to 19 min.", "r²SCAN relaxation, 2 runs (24 atoms, 120 k-points, spin-polarised): 65 s (6 steps) and 66 s (7 steps) on 16 vCPUs (AMD EPYC).", "r²SCAN single point with band energies (24 atoms, 144 k-points, bands at 164 k-points): 31 s on 16 vCPUs (AMD EPYC).", "Together these used 5.7 vCPU-hours."]}}